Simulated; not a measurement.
{"formula": "Rb2SeI2Cl4", "space_group": "I4/m", "property": "point defect", "of": {"defect": "Sr on Rb's site"}, "method": {"name": "r²SCAN+rVV10 supercell at one k-point, searched from several starting structures in PBEsol, corrected for its size, and set against HSE06's band edges", "program": "VASP 6.6.1, with our DFT code for the band edges and the permittivity, and pydefect 0.10.1 for the correction"}, "notes": ["Charges from +1 to −1 were calculated, in a supercell of 54 atoms whose images lie 12.6 Å apart. There, at one mean-value k-point, away from Γ, VASP relaxed ten defect structures with PBEsol, and then, with r²SCAN+rVV10, the best at each charge that the defect held. A relaxation stops, often at its first step in the second functional, once it is predicted to gain under 4 meV more in the first or 8 meV in the second, and that gain is counted. One that runs out of steps may have up to 50 meV left. The size correction (after Kumagai and Oba) uses a static permittivity of 8.0 to 11.1 by axis.", "Only the nearest neighbours are listed, so longer bonds may be left out.", "The remaining notes are on the crystal's structure and ground state.", "The gap of a halide in r²SCAN+rVV10 is typically 25 to 35% too narrow, by our tests.", "With spin–orbit coupling a gap in r²SCAN+rVV10 is usually too narrow, so it needn't be nearer the real one than the gap without."], "caution": "Some of these results are doubtful; see the notes after them.", "structure": {"cell": {"a": 7.555, "c": 10.117}, "sites": [["Rb", "4d", 0, 0.5, 0.25], ["Se", "2a", 0, 0, 0], ["I", "4e", 0, 0, 0.2762], ["Cl", "8h", 0.2048, 0.2466, 0]], "relaxed_in": "r²SCAN+rVV10", "starting_structure": "a calculated one, made by putting other elements into a structure from the Materials Project or the Crystallography Open Database and relaxing it with the learned potential PET-OMat"}, "values": {"stable_charges": null, "transition_levels": null, "formation_energy_with_fermi_level_at_valence_band_top_eV": null, "formation_energy_with_fermi_level_in_mid_gap_eV": null}, "ground_state": {"method": "r²SCAN+rVV10", "program": "our DFT code", "energy_above_hull_meV_per_atom": 37, "magnetic_order": "none"}, "notes_on_the_results": {"notes": ["The band edges are HSE06's, by our DFT code, 2.0 eV apart. Aligned by the mean electrostatic potential, HSE06's valence-band top lies 0.18 eV below r²SCAN+rVV10's, and its conduction-band bottom 0.20 eV above r²SCAN+rVV10's, whose gap is 1.62 eV with the supercell's settings. These values leave out spin–orbit coupling, which narrows the ground state's gap by 0.18 eV. Unless it is said below, a deep level stays put while those edges move, so its depth changes by that edge's shift.", "The defect's levels aren't settled, since at a charge of −1 the whole cell rearranged. Started from the same rearrangement, the perfect supercell gains nothing that matters in PBEsol, so the rearrangement is the defect's own, and reaches too far for this cell.", "The study goes on without counting those runs of the defect, so none of the numbers below is settled. That leaves no calculated state at a charge of −1, though one there may be stable. It may lie far lower, so any formation energy below may be far too high, and any charge beyond those that were calculated is a guess. As the Fermi level rises through the gap, the defect's charge goes from +1 to 0. (+1/0) lies 1.22 eV above the valence-band top and 0.79 eV below the conduction-band bottom: its electron traps itself on and around one Se (one with 4 Cl and 2 I neighbours). That comes from the closed shell's own orbital, counted from the band edge, which avoids the self-interaction that spreads such a carrier. This level moves with that edge, so HSE06's shift is no part of its depth.", "At a charge of +1, it has 5 Cl at 3.07 to 4.04 Å and 4 I at 3.55 to 3.73 Å, where Rb had 8 Cl at 3.53 to 3.85 Å and 4 I at 3.79 Å (of which 3 Cl are now 4.21 to 4.26 Å away), and lies 0.4 Å off the site. At a charge of 0 the defect has the trapped electron. 44% of its orbital is on one Se, with 39% in all on two Cl nearby. The Se's 4 bonds to Cl, of 2.37 to 2.50 Å, change by between −0.01 and +0.40 Å, and its 2 bonds to I, of 2.79 to 2.81 Å, shorten by between 0.00 and 0.04 Å.", "Formation energy, not settled: 1.44 eV with the Fermi level in mid-gap (0.44 eV at the valence-band top and 1.65 eV at the conduction-band bottom), with chemical potentials, counted from the elements at 0 K, of −7.14 eV for Sr and −3.68 eV for Rb, in equilibrium with solid RbCl from the Materials Project, solid SeI₃ from OQMD, solid Rb₂SeCl₆ from the Materials Project and solid RbSr₂Cl₅ from the Materials Project. By these energies the crystal can't form from Cl₂ and I₂ at 1000 K and 1 bar (−1.20 eV for Cl and −1.06 eV for I), so, of the growths that its competing phases allow, the one that needs the least of those gases is taken, whether or not it is the best. These energies put the crystal 37 meV per atom above its competing phases of other formulas, so it is taken as level with them, which narrows the chemical potentials' range or fixes them.", "At a charge of 0 the defect can capture a hole from the valence-band top, which frees 1.22 eV. Its luminescence isn't settled, since its levels aren't, so these numbers are only for information. The atoms then move, by 8.8 amu^½ Å in mass-weighted distance, and give 0.87 eV to phonons, so the emission peaks at 0.35 eV. Of that relaxation, 0.16 eV is the correction for the cell's size, mostly for the ions' polarisation beyond it. The motion and its forces are only those within the cell. By the forces that set off that motion, the phonons' mean energy is 16 meV, and so the Huang–Rhys factor is 55. That makes the band 0.27 eV wide at half its height in the cold, and 0.51 eV at 300 K. The two states' parabolas cross 0.04 eV up, which is the classical barrier to capture without light. Any error in HSE06's gap passes into these energies.", "At a charge of −1 at least one starting structure didn't settle, or rearranged the whole cell, and is left out.", "These further numbers aren't settled. A state at a charge of −1 isn't counted, since the whole cell rearranged. If it is counted, then by r²SCAN+rVV10's own states, at +1, 0 and −1, without the trapped one, (+1/−1) lies 0.58 eV below the conduction-band bottom."], "on_the_method": {"known_error": "Twenty donors' levels were 0.15 eV from measured ones on average, but the seven deeper than 0.1 eV were 0.4 off and the worst 1.4; formation energies were 0.5 eV off for Schottky and Frenkel pairs, nearly all in halides, and a like calculation of neutral oxygen vacancies was 0.8 eV off."}}, "run_times": {"this_property": ["Our DFT code, r²SCAN single point, 2 runs (9 atoms): 6 s (3×3×3 k-mesh) and 9 s (5×5×5 k-mesh) on 4 vCPUs (Intel Xeon).", "Our DFT code, r²SCAN single point with band energies, 3 runs (9 atoms): from 11 s (3×3×3 k-mesh, bands at 46 k-points) to 15 s (4×4×4 k-mesh, bands at 4 k-points) on 4 vCPUs (Intel Xeon), summing to 37 s.", "Our DFT code, HSE06 single point with band energies (9 atoms, 3×3×3 k-mesh, bands at 4 k-points): 43 s on 16 vCPUs (Intel Xeon).", "Our DFT code, r²SCAN DFPT Γ-point phonons, permittivity and Born charges with their ground state (9 atoms, 4×4×4 k-mesh, 6×6×6 k-mesh for the density and further k-points of its own for the field's response): 74 s on 16 vCPUs (Intel Xeon).", "pydefect, finite-size charge corrections, 18 runs: 1 to 3 s each on 4 vCPUs (AMD EPYC), summing to 34 s.", "Its runs, timed or not, include those on the perfect crystal, and any on an element, but not those behind its hull of competing phases."]}}